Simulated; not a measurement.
{"formula": "CaLa7", "space_group": "Fm-3m", "property": "plasma frequency and Fermi velocity", "method": {"name": "r²SCAN", "program": "The DFT code and BoltzTraP2 26.3.1", "known_error": "In our tests on 28 metals, its plasma frequencies missed the measured ones by 13% in the median and were mostly too high, most of all in the magnets Fe and FeSn, at 1.7 and 2.6 times the measured."}, "notes": ["BoltzTraP2 interpolated the bands from 1059 irreducible k-points. The sums over the Fermi surface are at 300 K, without spin–orbit coupling. The plasma frequency is Drude's, unscreened. All electrons are taken to have one mean free path λ, which isn't calculated. Correlations that make electrons heavier are left out."], "structure": {"cell": {"a": 10.625}, "sites": [["Ca", "4a", 0, 0, 0], ["La", "4b", 0.5, 0.5, 0.5], ["La", "24d", 0, 0.25, 0.25]], "relaxed_in": "r²SCAN", "starting_structure": "a calculated one from the Alexandria database"}, "values": {"plasma_frequency_eV": 2.56, "rms_fermi_velocity_1e5_m_per_s": 3.12, "resistivity_times_mean_free_path_1e-16_ohm_m2": 25.5}, "ground_state": {"method": "r²SCAN", "program": "dft", "energy_above_hull_meV_per_atom": 25, "magnetic_order": "none"}, "notes_on_the_results": {"notes": ["On their own k-mesh, these sums have 0.96 states per eV and atom at the Fermi level."]}, "run_times": {"this_property": ["r²SCAN single point with band energies, 3 runs (8 atoms, 6×6×6 k-mesh): from 14 s (bands at 16 k-points) to 28 s (bands at 72 k-points) on 4 vCPUs (AMD EPYC), summing to 63 s.", "r²SCAN single point with band energies, 8 runs (8 atoms, 6×6×6 k-mesh): from 13 s (bands at 172 k-points) to 41 s (bands at 1,059 k-points) on 16 vCPUs (AMD EPYC), summing to 3.0 min.", "BoltzTraP2, band interpolation and Boltzmann transport, 6 runs (8 atoms): from 4 s (13 bands, 16 irreducible k-points) to 21 s (13 bands, 1,059 irreducible k-points) on 4 vCPUs (AMD EPYC), summing to 45 s.", "Together these used 55 vCPU-minutes."]}}